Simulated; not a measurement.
{"formula": "Cs2TlSbBr6", "space_group": "P2_1/c", "property": "refractive index and optical absorption", "method": {"name": "r²SCAN+rVV10 by independent particles, moved to HSE06's gap, without excitons, local fields, phonons or spin–orbit coupling", "program": "dft", "known_error": "In our tests on 54 crystals with direct gaps over 1.2 eV, it missed the refractive index measured below the gap by 3% on average, while Abbe numbers were about a quarter too high, and absorption near the edge was often only half the measured."}, "notes": ["If p, d or f levels of Tl and Sb form a band edge, spin–orbit coupling mixes them, which can shrink the spread between polarisations.", "The onsets share the error of HSE06's gap. In our tests on ten halides of Tl or Pb, HSE06 without spin–orbit coupling missed the measured gap by 0.3 eV on average, either way.", "In our tests on five halides of Tl or Pb, HSE06's gap with the coupling was 0.4 to 1.0 eV narrower than the measured one.", "The remaining notes are on the crystal's structure and ground state.", "Without spin–orbit coupling, the gap in r²SCAN+rVV10 of a halide of Tl or Pb is typically about 10% too narrow.", "With spin–orbit coupling a gap in r²SCAN+rVV10 is usually too narrow, so it needn't be nearer the real one than the gap without."], "caution": "Some of these results are doubtful; see the notes after them.", "structure": {"cell": {"a": 7.82, "b": 8.517, "c": 14.138, "beta": 123.98}, "sites": [["Cs", "4e", 0.2823, 0.0735, 0.7528], ["Tl", "2a", 0, 0, 0], ["Sb", "2d", 0.5, 0, 0.5], ["Br", "4e", 0.2008, 0.0056, 0.2646], ["Br", "4e", 0.234, 0.6765, 0.0328], ["Br", "4e", 0.3557, 0.2167, 0.0319]], "relaxed_in": "r²SCAN+rVV10", "starting_structure": "a calculated one from the Alexandria database"}, "values": {"refractive_index_at_long_wavelengths": 2.16, "electronic_permittivity": 4.66, "refractive_index_at_589_nm": 2.5, "refractive_index_at_589_nm_by_polarisation": {"along a": 2.42, "along b": 2.47, "perpendicular to the ab plane": 2.62}, "birefringence_at_long_wavelengths": 0.077, "birefringence_at_589_nm": 0.192, "abbe_number": null, "onset_of_direct_absorption_at_1_per_μm_eV": 2.03, "onset_above_band_gap_eV": 0.07, "onset_of_direct_absorption_at_10_per_μm_eV": 2.71, "direct_absorption_at_589_nm_per_μm": 1.9, "efficiency_of_an_ideal_solar_cell_0.5_μm_thick_by_direct_absorption_percent": 21.3}, "ground_state": {"method": "r²SCAN+rVV10", "program": "dft", "energy_above_hull_meV_per_atom": 25, "magnetic_order": "none"}, "notes_on_the_results": {"notes": ["Every transition is moved up by 0.30 eV, which makes the least direct gap 1.96 eV, as in HSE06. That is also its band gap.", "The transition across r²SCAN+rVV10's least direct gap, at Γ, is allowed: its Kane energy 2|p|²/m is 2.16 eV, as a mean over polarisations. Another strong transition lies only 0.06 eV higher, and isn't counted.", "Some polarisation reaches 1 per μm at 1.98 eV, and at 2.16 eV all of them do, a spread of 0.17 eV. The first polarisation lies at 23° from a and the last along b, 90° apart.", "Up to 9 eV, the mean ε₂, smoothed by 0.1 eV, has peaks of 4.2 at 3.4 eV, 3.7 at 4.1 eV, 4.9 at 5.0 eV and 3.5 at 8.4 eV.", "Light of 589 nm lies above the direct gap, so the index there is the real part of a complex one, which we haven't tested and which can change fast with the wavelength. The mean index rises by 0.1835 from 656 to 486 nm, for an Abbe number of 8.2, which doesn't count, since the crystal absorbs at or near those wavelengths.", "Sunlight (AM1.5G) offers 15.5 mA/cm² above the band gap of 1.96 eV, of which a film 500 nm thick on a mirror, with no reflection at its front, absorbs 14.0. With only the radiative loss of a perfect absorber with that gap, a film's efficiency would be 21.3%.", "Spin–orbit coupling, which is left out, narrows the least direct gap by 0.51 eV, and may move the onsets by as much. The absorption at 589 nm could then be much stronger. A solar cell's efficiency could be far from this one."]}, "run_times": {"this_property": ["HSE06 single point with band energies (20 atoms, 12 k-points, bands at 4 k-points): 29 s on 32 vCPUs (Intel Xeon).", "r²SCAN+rVV10 single point with independent-particle optics (20 atoms, 24 k-points, 12-point k-mesh for the optics, 219 bands, k·p interpolation between the k-points): 21 s on 16 vCPUs (AMD EPYC).", "r²SCAN+rVV10 single point with independent-particle optics (20 atoms, 24 k-points, 1 k-point for the optics, 43 empty bands): 37 s on 16 vCPUs (Intel Xeon).", "Together these used 31 vCPU-minutes."]}}